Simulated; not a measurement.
{"formula": "ZnTiO3", "space_group": "R-3", "property": "point defect", "of": {"defect": "Al on Ti's site"}, "method": {"name": "HSE06 supercell at one k-point, with the atoms relaxed from where r²SCAN left them after a search in PBEsol, and corrected for its size, with r²SCAN's changes of energy in a larger supercell of 190 atoms", "program": "VASP 6.6.1, with our DFT code for the band gap and the permittivities, and pydefect 0.10.1 for the correction", "known_error": "Only two deep acceptors' levels were checked, which were 0.06 and 0.13 eV deeper than measured; it binds localised holes less deeply than our study in r²SCAN, by up to 2 eV in the widest gaps; those tests had no larger supercell and no relaxation in the hybrid."}, "notes": ["Charges from +3 to −1 were calculated, in a supercell of 80 atoms whose images lie 10.1 Å apart. There, at one mean-value k-point, away from Γ, VASP relaxed 33 defect structures with PBEsol, and then, with r²SCAN, the best at each charge that the defect held. A relaxation stops, often at its first step in the second functional, once it is predicted to gain under 4 meV more in the first or 8 meV in the second, and that gain is counted. One that runs out of steps may have up to 50 meV left. The size correction (after Kumagai and Oba) uses a static permittivity of 20 to 26 by axis.", "This Al has no valence electron left to give once the defect's charge is −1, so at +1 the further holes are on the host's atoms. Only the nearest neighbours are listed, so longer bonds may be left out.", "In such a compound of Ti, HSE06's gap may be too wide as well as too narrow, and the levels' depths err with it.", "The remaining notes are on the crystal's structure and ground state.", "In a wide-gap oxide of Ti, V, Nb, Ta, Mo or W, the gap in r²SCAN is typically 0 to 15% below the measured edge of absorption, by our tests."], "caution": "Some of these results are doubtful; see the notes after them.", "structure": {"cell": {"a": 5.071, "c": 13.874}, "sites": [["Zn", "6c", 0, 0, 0.1395], ["Ti", "6c", 0, 0, 0.3542], ["O", "18f", 0.0163, 0.3702, 0.9209]], "relaxed_in": "r²SCAN", "starting_structure": "a calculated one from the Materials Project"}, "values": {"host_band_gap_eV": 4.88, "stable_charges": [2, 1, -1], "transition_levels": [{"charges": "+2/+1", "above_valence_band_eV": 0.43, "below_conduction_band_eV": 4.45}, {"charges": "+1/-1", "above_valence_band_eV": 0.97, "below_conduction_band_eV": 3.91}]}, "ground_state": {"method": "r²SCAN", "program": "our DFT code", "energy_above_hull_meV_per_atom": 9, "magnetic_order": "none"}, "notes_on_the_results": {"notes": ["VASP then relaxed the perfect cell and six of the defect's structures in HSE06, on the same lattice. The perfect cell's atoms moved by up to 0.02 Å, which gained 0.14 eV, and the defect's structures were given the same moves beforehand. The valence-band top is the perfect cell's highest level, moved by r²SCAN's step from its k-point to the true top. The gap of 4.88 eV is HSE06's by our DFT code on r²SCAN's structure, plus the 0.11 eV by which relaxing widened it at the cell's k-point.", "With r²SCAN, VASP also relaxed the states that are stable or nearly so in a larger supercell, of 190 atoms whose images lie 13.6 Å apart, and corrected them likewise. That changed their energies by +0.02 eV at +1, +0.03 eV at 0 and +0.01 eV at −1. HSE06 wasn't run in that cell, and its energies at those charges are given the same changes.", "As the Fermi level rises through the gap, the defect's charge goes from +2 to +1, then −1. (+2/+1) lies 0.43 eV above the valence-band top and 4.45 eV below the conduction-band bottom. (+1/−1) lies 0.97 eV above the valence-band top and 3.91 eV below the conduction-band bottom. It takes more than one electron at once (negative U), and there the charge 0 lies 0.22 eV higher.", "Counting from the valence-band top, the study from r²SCAN's energies, in HSE06's gap of 4.77 eV on r²SCAN's structure, has (+1/0) at 0.78 eV; (0/−1) at 0.84 eV. That study's energy at a charge of 0 isn't plain r²SCAN's, whose self-interaction tends to spread a carrier. The trapped hole's energy is taken from its orbital, as calculated in the same structure without that carrier.", "At a charge of −1, it has 6 O at 1.87 to 2.00 Å, where Ti had 6 O at 1.86 to 2.08 Å. At a charge of +1, it has 6 O at 1.79 to 2.05 Å, where Ti had 6 O at 1.86 to 2.08 Å, and lies 0.3 Å off the site, and one O atom has moved 0.9 Å off its site, and two O have formed a bond of 1.49 Å. At a charge of +2, with one unpaired electron and 74% of the atoms' spin on one O, it has 6 O at 1.82 to 1.96 Å, where Ti had 6 O at 1.86 to 2.08 Å, and lies 0.3 Å off the site, and one O atom has moved 0.9 Å off its site, and two O have formed a bond of 1.48 Å.", "The defect's own relaxation in HSE06 gained 0.32 eV at +2, 0.03 eV at +1, 0.40 eV at 0 and 0.01 eV at −1. With self-interaction taken out, the study in r²SCAN traps a hole 0.84 eV from the valence-band top, at a charge of 0. Methods can differ by half an eV or more on such a carrier, even on one structure.", "The following capture's numbers are only for information, and aren't settled, since one of its two states isn't counted as stable. At a charge of 0 the defect can capture an electron from the conduction-band bottom, which frees 4.13 eV. The atoms then move, by 2.7 amu^½ Å in mass-weighted distance, and give 1.30 eV to phonons, so the emission peaks at 2.83 eV. Of that relaxation, 0.35 eV is the correction for the cell's size, mostly for the ions' polarisation beyond it. The motion and its forces are only those within the cell. By the forces that set off that motion, the phonons' mean energy is 56 meV, and so the Huang–Rhys factor is 23. That makes the band 0.64 eV wide at half its height in the cold, and 0.72 eV at 300 K. The two states' parabolas cross 1.5 eV up, which is the classical barrier to capture without light. Any error in HSE06's gap passes into these energies. This capture is at the level (0/−1), 0.75 eV above the valence-band top and 4.13 eV below the conduction-band bottom. That isn't among the levels above, since the state at a charge of 0 misses being stable by 0.22 eV where it comes nearest. In that state, with one unpaired electron and 76% of the atoms' spin on one O, it has 6 O at 1.85 to 2.00 Å, where Ti had 6 O at 1.86 to 2.08 Å.", "These further numbers aren't settled. A state at a charge of +3 isn't counted, since a carrier is held only weakly or loosely, and a distortion that wasn't calculated might trap it. If it is counted, then by HSE06's own states, at +3, +2, +1, 0 and −1, the uncounted state at a charge of +3 misses being stable by 0.38 eV. The energy of so spread a hole depends on the cell. At its one k-point, the perfect crystal's highest filled level lies 0.06 eV below the valence-band top, and the hole gains up to 0.16 eV by exchange with itself.", "The remaining notes are on the crystal's structure and ground state.", "Only estimates put some other structures of this formula higher, so one may still be lower. They rest partly on a stored DFT result in our DFT code's r²SCAN, and partly on structures that a learned potential relaxed, and DFT didn't."]}, "run_times": {"this_property": ["Our DFT code, r²SCAN single point (10 atoms, 98 k-points): 4 s on 4 vCPUs (AMD EPYC 9R14).", "Our DFT code, HSE06 single point with band energies (10 atoms, 4×4×4 k-mesh, bands at 4 k-points): 33 s on 16 vCPUs (AMD EPYC).", "Our DFT code, r²SCAN single point with band energies (10 atoms, 6×6×6 k-mesh, bands at 4 k-points): 7 s on 4 vCPUs (AMD EPYC).", "Our DFT code, r²SCAN DFPT Γ-point phonons, permittivity and Born charges with their ground state (10 atoms, 98 k-points, further k-points of its own for the field's response): 13 s on 16 vCPUs (AMD EPYC).", "pydefect, finite-size charge corrections, 47 runs: 2 to 4 s each on 4 vCPUs, summing to 2.0 min.", "Its runs, timed or not, include those on the perfect crystal, and the semilocal search for the defect's structures."]}}